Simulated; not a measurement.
{"formula": "CuNiCoO4", "space_group": "C2/m", "property": "magnetocrystalline anisotropy and orbital moments", "method": {"name": "r²SCAN with spin–orbit coupling, by second variation with a local stand-in for r²SCAN's exchange–correlation kernel in the spins' response", "program": "dft", "known_error": "On 20 ferromagnetic metals in our tests, given their measured structures and orders, it had the measured easy direction for 15 and the anisotropy constant within a factor of two for 10, but another order can reverse its sign."}, "notes": ["The finest k-mesh has 2,688 points, with 83 empty bands and a smearing of 0.1 eV.", "An element's sites are numbered as they come in the structure.", "The remaining notes are on the crystal's structure and ground state.", "r²SCAN+U can choose the wrong magnetic order, or give one to a crystal that really has none.", "With a U, an order of the d orbitals can distort a crystal far more than it really does."], "caution": "The crystal's structure or ground state is in some doubt; see the notes after the results.", "structure": {"cell": {"a": 9.827, "b": 5.818, "c": 5.655, "beta": 124.08}, "sites": [["Cu", "4i", 0.3731, 0, 0.6214], ["Ni", "4e", 0.25, 0.25, 0], ["Co", "2a", 0, 0, 0], ["Co", "2c", 0, 0, 0.5], ["O", "4i", 0.2335, 0, 0.2091], ["O", "4i", 0.2336, 0, 0.7463], ["O", "8j", 0.0132, 0.2194, 0.7631]], "relaxed_in": "r²SCAN+U (U = 3 eV on Cu, 2.4 eV on Ni and 2.3 eV on Co)", "starting_structure": "a calculated one from the Alexandria database"}, "values": {"anisotropy_constant_MJ_per_m3": null}, "ground_state": {"method": "r²SCAN+U", "program": "dft", "energy_above_hull_meV_per_atom": 31, "magnetic_order": "ferrimagnetic"}, "notes_on_the_results": {"notes": ["None of the figures below is given as a value, since it is an oxide or a halide that comes out as a metal, which is often false and then spoils the anisotropy.", "Spin–orbit coupling is added to the collinear state by second variation. In r²SCAN the spin moments within atomic spheres are Cu 0.45, Ni −0.85, Co1 0.14, Co2 0.14, O3 0.06, O1 0.07, O2 0.08 μB. This calculation leaves out the U, so its moments and gap differ from the ground state's. The magnetic atoms are taken to be those of Cu and Ni.", "The easiest direction comes out as [0.23 0 1]. Spins along [1 0 0.36] cost 0.0216 meV per magnetic atom more, and along b, the hardest, 0.1087. The barrier between the first two is K = 0.103 MJ/m³, to within about 0.013 from the k-points and their smearing.", "Orbital moments within atomic spheres, in second variation, with the spins along [0.23 0 1] and then along [1 0 0.36], and positive where parallel to the atom's spin: Cu 0.060 and 0.050; Ni 0.034 and 0.038; Co1 −0.001 and 0.006; Co2 0.004 and 0.000 μB.", "In the calculated order, spins are parallel out to 2.91 Å, and opposed in all of the Cu–Ni pairs at 3.33 Å and in all at 3.40 Å. The real crystal's pattern can be another.", "The remaining notes are on the crystal's structure and ground state.", "The crystal's relaxation began in space group Imma with 14 atoms in the primitive cell, and didn't keep that symmetry.", "The crystal comes out as a metal with its U, which suits insulators: a U favours moments, and an order of charges or orbitals that would open a gap can be missed."]}, "run_times": {"this_property": ["r²SCAN single point with force-theorem magnetic anisotropy, 4 runs (14 atoms, 336 k-points, spin-polarised): from 70 s to 3.5 min (2,688-point k-mesh for the non-self-consistent bands) on 16 vCPUs (AMD EPYC), summing to 9.5 min.", "pymatgen, Ewald sums of magnetic dipoles: 1 s on 4 vCPUs (AMD EPYC).", "Together these used 2.5 vCPU-hours."]}}